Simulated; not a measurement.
{"formula": "LaAgAl3", "space_group": "Cmcm", "property": "optical response and colour of a metal", "method": {"name": "r²SCAN", "program": "dft", "known_error": "In our tests on 21 metals, its reflectance near 633 nm missed the measured one by 4 percentage points in the median, but by 19 to 28 in copper, TiN and AuAl₂, and in an earlier test by 38 in VN."}, "notes": ["The spectrum is that of independent particles, without local fields or spin–orbit coupling. The free electrons' damping isn't calculated, but taken as 0.1 eV. The transitions between bands are smeared by 0.1 eV, and their lifetimes, which would smooth peaks and dips, are left out.", "A reflectance is a flat surface's at normal incidence, and the colour is that of its mirror reflection in daylight. They and ε are means over polarisations. The film is free-standing and has that mean ε, and the sunlight is AM1.5G. The sphere is far smaller than the wavelength, and a value for a range is a mean over photon energy. The dip is the lowest clear local minimum from 390 to 750 nm, and its place is only rough.", "r²SCAN puts the filled d bands of Ag too high, so any transitions from them begin too low, in a true metal by some tenths of an eV. r²SCAN misplaces the f levels of La, so the transitions from or to them are unreliable.", "The lowest plasmon is taken as the first energy at which ε₁ rises through zero with an ε₂ under 2, or under 5 if that zero is sharp. The strongest peak of energy loss can lie far higher. Over 8 eV ε₁ often grazes zero, so the plasmon can be many eV wide, and another zero could have counted. Its energy hasn't been tested against measurement."], "structure": {"cell": {"a": 6.308, "b": 10.858, "c": 6.138}, "sites": [["La", "4c", 0, 0.244, 0.25], ["Ag", "4c", 0, 0.8862, 0.25], ["Al", "4c", 0, 0.6518, 0.25], ["Al", "8e", 0.2732, 0, 0]], "relaxed_in": "r²SCAN", "starting_structure": "a calculated one from the Alexandria database"}, "values": {"unscreened_plasma_energy_of_free_electrons_eV": 4.3, "least_unscreened_plasma_energy_over_polarisations_eV": 3.9, "polarisation_of_plasmon_and_onset": "along c", "lowest_plasmon_eV": 12.89, "interband_onset_eV": null, "reflectance_percent": {"450 nm": 52, "550 nm": 56, "633 nm": 58, "650 nm": 58}, "permittivity_at_633_nm": {"ε1": -2.2, "ε2": 24}, "dip_in_reflectance": {"wavelength_nm": 460, "reflectance_percent": 52}, "interband_ε2": {"0.5 eV": 47, "0.75 eV": 34, "1 eV": 34, "1.25 eV": 28, "1.5 eV": 26, "2 eV": 23, "3 eV": 16, "5 eV": 7.4}, "plasmonic_quality_−ε1/ε2_at_633_nm": 0.09, "colour_CIELAB": {"L*": 80, "a*": 1, "b*": 3, "C*": 3}, "sunlight_absorbed_by_an_opaque_piece_percent": 40, "daylight_through_a_10_nm_film_percent": 22, "width_of_hyperbolic_range_eV": 0.0, "absorption_of_a_small_sphere_in_water_um2_per_um3": {"400 to 700 nm": 14, "700 to 1350 nm": 5.0}, "mean_interband_ε2_from_800_to_2500_nm": 33}, "ground_state": {"method": "r²SCAN", "program": "dft", "energy_above_hull_meV_per_atom": 0, "magnetic_order": "none"}, "notes_on_the_results": {"notes": ["The free electrons' plasma energy is 4.30 eV (4.4 along a, 3.9 along b and 4.6 along c). The plasmon is given for light polarised along c, where the crystal conducts best. That polarisation's ε₁ first rises through zero at 1.51 eV, but with an ε₂ of 27 that is too damped to count as a plasmon. The lowest zero that is sharp, or has little loss, is the plasmon at 12.89 eV.", "For light polarised along c, the ε₂ of the transitions between bands is already over 1 at 0.3 eV, the lowest energy that is looked at, so no onset is given. A clear window, in which it stays under 1 just above the plasmon, is looked for only where the plasmon lies under 5 eV.", "At 633 nm, depending on the polarisation, it reflects 60% along a, 52% along b and 61% along c, a contrast of 8 points by the unrounded values.", "The absorption of a small sphere of it in water has no strong, clear peak between 0.5 and 5 eV, but rises to 70 μm² per μm³ by 5 eV. The sphere's plasmon needs ε₁ near −3.5 and a small ε₂.", "From 0.91 eV to 1.87 eV, ε₁ is negative for one polarisation and positive for another, and that is the widest of several such stretches. But to count as hyperbolic it has to be larger in size than ε₂ in both, and no such range is 0.05 eV wide. Within that stretch it comes nearest at 1.64 eV, where ε is 5.9 + 29i along a, −4.5 + 22i along b and 0.87 + 27i along c."]}, "run_times": {"this_property": ["r²SCAN single point with independent-particle optics (10 atoms, 300 k-points, 150-point k-mesh for the optics, 125 bands, k·p interpolation between the k-points): 95 s on 4 vCPUs (Intel Xeon)."]}}